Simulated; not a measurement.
{"formula": "GaSiSe", "space_group": "R-3m", "property": "Bader charges", "method": {"name": "r²SCAN+rVV10, with Bader's analysis of the density", "program": "our DFT code", "known_error": "In our tests on over 100 crystals, our DFT code's and VASP's mean charges of an element differed by 0.01 e in the median, and by about 0.3 e at most, in perchlorates, where our DFT code's match a calculation with all the electrons."}, "notes": ["A Bader charge is not an oxidation state: in a salt it's usually smaller, and in an alloy it also counts how the atoms share the space.", "Our own script averages the atoms' charges, and gives any maximum of the density on a bond between two like atoms of a non-metal or metalloid to those atoms.", "The remaining notes are on the crystal's structure and ground state.", "The gap in r²SCAN+rVV10 is typically 20 to 30% too narrow, by our tests."], "values": {"mean_charges_e": {"Ga": 0.77, "Si": -0.03, "Se": -0.74}, "mean_basin_volumes_Å3": {"Ga": 16.4, "Si": 20.6, "Se": 32.4}}, "structure": {"cell": {"a": 3.801, "c": 33.32}, "sites": [["Ga", "6c", 0, 0, 0.2503], ["Si", "6c", 0, 0, 0.1785], ["Se", "6c", 0, 0, 0.3825]], "relaxed_in": "r²SCAN+rVV10", "starting_structure": "a calculated one, made by putting other elements into a structure from the Materials Project or the Crystallography Open Database and relaxing it with the learned potential PET-OMat"}, "ground_state": {"method": "r²SCAN+rVV10", "program": "our DFT code", "energy_above_hull_meV_per_atom": 4, "magnetic_order": "none"}, "run_times": {"this_property": ["Our DFT code, r²SCAN+rVV10 single point with Bader charges (6 atoms, 338 k-points): 24 s on 4 vCPUs (Intel Xeon)."]}}